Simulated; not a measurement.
{"formula": "C12H7Cl2NO6", "space_group": "Pc", "property": "spin–orbit splittings at the band edges", "method": {"name": "r²SCAN with spin–orbit coupling", "program": "dft", "known_error": "In our tests on 11 semiconductors with no atom heavier than tellurium, r²SCAN's split-off energies were typically 5% under the measured ones (in Carrier and Wei, arXiv:cond-mat/0403409), while its gaps are usually too narrow, and its spin splittings have had only one test against measurement (Sakano et al., arXiv:1205.3005)."}, "notes": ["The bands, and so the gap, were made self-consistent with spin–orbit coupling, with no atom moved.", "Coordinates of k are in the reciprocal axes of the conventional cell."], "caution": "The crystal's structure or ground state is in some doubt; see the notes after the results.", "structure": {"cell": {"a": 9.436, "b": 6.023, "c": 11.515, "beta": 111.97}, "sites": [["C", "2a", 0, 0.012, 0], ["C", "2a", 0.0347, 0.2098, 0.9372], ["C", "2a", 0.085, 0.4163, 0.3213], ["C", "2a", 0.1502, 0.3572, 1.0037], ["C", "2a", 0.1756, 0.4538, 0.4452], ["C", "2a", 0.434, 0.1219, 0.893], ["C", "2a", 0.436, 0.324, 0.8169], ["C", "2a", 0.5528, 0.0729, 1.0001], ["C", "2a", 0.5683, 0.4593, 0.8559], ["C", "2a", 0.6889, 0.2097, 0.0409], ["C", "2a", 0.6919, 0.4194, 0.9655], ["C", "2a", 0.9492, 0.2525, 0.8121], ["H", "2a", 0.0941, 0.2723, 0.2684], ["H", "2a", 0.2195, 0.3265, 0.1012], ["H", "2a", 0.2448, 0.0695, 0.7649], ["H", "2a", 0.2634, 0.3359, 0.4956], ["H", "2a", 0.8538, 0.2338, 0.4623], ["H", "2a", 0.8609, 0.1422, 0.753], ["H", "2a", 0.9108, 0.4672, 0.6643], ["O", "2a", 0.0737, 0.0367, 0.6087], ["O", "2a", 0.3087, -0.0022, 0.3463], ["O", "2a", 0.3178, 0.3574, 0.7248], ["O", "2a", 0.8033, 0.1663, 0.1323], ["O", "2a", 0.8102, 0.4606, 0.5116], ["O", "2a", 0.8808, 0.097, 0.4241], ["N", "2a", 0.9765, 0.4367, 0.7591], ["Cl", "2a", 0.5499, 0.1556, 0.589], ["Cl", "2a", 0.5652, 0.3118, 0.2653]], "relaxed_in": "r²SCAN+rVV10", "starting_structure": "a measured one from the Crystallography Open Database"}, "values": {"r²SCAN_gap_without_the_coupling_eV": 1.47, "r²SCAN_gap_with_the_coupling_eV": 1.47, "valence_top_at": "Γ", "conduction_bottom_at": "near k = (0.23, 0.19, −0.1)", "valence_spin_splitting_meV": 0, "valence_spin_splitting_coefficient_α_eV_Å": "under 0.05", "conduction_spin_splitting_meV": 0}, "ground_state": {"method": "r²SCAN+rVV10", "program": "dft", "energy_above_hull_meV_per_atom": 274, "magnetic_order": "none"}, "notes_on_the_results": {"notes": ["Without the coupling, neither edge is a threefold level that lies clear of the other bands, so no split-off energy is given.", "Spins at the valence edge: the band's two branches lie within 1 meV of each other. Near Γ they have no splitting that is linear in k, or one with a coefficient under 0.05 eV Å.", "Spins at the conduction edge: the band's two branches lie within 1 meV of each other. The edge is a valley away from the k-points at which time reversal makes them meet, so it has no linear coefficient.", "The remaining notes are on the crystal's structure and ground state.", "The crystal's relaxation moved far from the starting structure.", "Its volume ends 8% smaller and its cell's a ends 12% shorter than in the measured structure from which it began. The calculation leaves out thermal and zero-point expansion.", "In our tests on crystals of molecules, so narrow a gap in r²SCAN+rVV10 was typically 25 to 40% narrower than HSE06's, which may itself be too narrow."]}, "run_times": {"this_property": ["r²SCAN single point, 2 runs (56 atoms): 12 s (16 k-points) and 41 s (72 k-points) on 16 vCPUs (Intel Xeon).", "r²SCAN single point with band energies, 2 runs (56 atoms, 16 k-points): 15 s (bands at 21 k-points) and 60 s (bands at 55 k-points) on 16 vCPUs.", "r²SCAN+SOC single point with band energies (56 atoms, 16 k-points, with a search for the band edges over many further k-points): 6.0 min on 16 vCPUs (Intel Xeon).", "Together these used 2.2 vCPU-hours."]}}